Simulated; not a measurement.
{"formula": "La2PuO6", "space_group": "Immm", "property": "band gap", "method": {"name": "HSE06, without phonons or spin–orbit coupling", "program": "dft", "known_error": "We have no test on such magnets, and in our tests on four magnetic dioxides of actinides HSE06 missed the measured gap by 0.3 eV on average."}, "notes": ["The least direct gap is taken within one spin.", "HSE06's band edges were sought on its k-mesh, at points where the ground state's bands lie at or near their edges, and where its own levels pointed to a narrower gap. So a place that symmetry doesn't fix is usually taken from those bands, and is only rough.", "Spin–orbit coupling, which is left out, splits a partly filled f shell, and may change this gap markedly.", "Coordinates of k are in the reciprocal axes of the conventional cell.", "The remaining notes are on the crystal's structure and ground state.", "A partly filled 5f shell has several states in r²SCAN, and a calculation can end in one that is up to 0.1 eV per atom above the lowest, with another gap and another ranking of the magnetic orders.", "r²SCAN puts the filled 5f levels of plutonium too high and the empty ones too low, so the real gap may be much wider than r²SCAN's, as it was by 1.5 to 2 eV in our tests of three dioxides.", "r²SCAN can choose the wrong magnetic order, or give one to a crystal that really has none."], "caution": "The crystal's structure or ground state is in some doubt; see the notes after the results.", "structure": {"cell": {"a": 4.022, "b": 5.562, "c": 11.383}, "sites": [["La", "4i", 0, 0, 0.3386], ["Pu", "2a", 0, 0, 0], ["O", "4h", 0, 0.2792, 0.5], ["O", "8l", 0, 0.2335, 0.147]], "relaxed_in": "r²SCAN", "starting_structure": "a calculated one, made by putting other elements into a structure from the Materials Project or the Crystallography Open Database and relaxing it with the learned potential PET-OMat"}, "values": {"band_gap_eV": 1.79, "gap_type": "indirect", "valence_top_at": "near k = (0.4, 0, 1)", "conduction_bottom_at": "zone-boundary point k = (0.5, 0, 0.5)", "least_direct_gap_eV": 1.89, "least_direct_gap_at": "zone-boundary point k = (0.5, 0, 0.5)", "band_gap_with_spin_orbit_eV": null}, "ground_state": {"method": "r²SCAN", "program": "dft", "energy_above_hull_meV_per_atom": 55, "band_gap_eV": 0.38, "band_gap_with_spin_orbit_eV": 0.32, "magnetic_order": "ferromagnetic", "kind_of_order_is_decided_in_this_method": false}, "notes_on_the_results": {"notes": ["Both edges belong to the majority spin.", "HSE06 with spin–orbit coupling isn't set up here for magnets. The change that the coupling makes in r²SCAN would leave a gap of 1.73 eV, but what it does to this partly filled shell there needn't hold in HSE06.", "The remaining notes are on the crystal's structure and ground state.", "The crystal lies 55 meV per atom above another structure of this formula, one built by analogy with a form of La₂MoO₆, in space group C2/c.", "The ground state's moments on plutonium are the spins alone, without the orbital moments that spin–orbit coupling brings. The real moments on plutonium, and their order, may be quite different, or they may vanish.", "The magnetic order is undecided, since the lowest states are too close to rank with confidence.", "The gap depends on the order: in r²SCAN and on the same k-points, another state, with opposed spins and no net moment, has a gap that is 0.21 eV wider."]}, "run_times": {"this_property": ["HSE06 single point with band energies (9 atoms, 60 k-points, bands at 4 k-points, spin-polarised): 5.4 min on 16 vCPUs (Intel Xeon).", "PBEsol+U single point, 6 runs (9 atoms, 32 k-points, spin-polarised): 10 to 15 s each on 4 vCPUs (Intel Xeon), summing to 71 s.", "PBEsol+U search for the lowest filling of the orbitals (9 atoms, 32 k-points, spin-polarised, light settings): 53 s on 4 vCPUs (Intel Xeon).", "HSE06 single point (9 atoms, 60 k-points, spin-polarised): 42 s on 16 vCPUs (Intel Xeon).", "Together these used 1.8 vCPU-hours."]}}